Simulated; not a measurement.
{"formula": "PrTeCl", "space_group": "P4/nmm", "property": "surface energy and band edges", "of": {"face": "(0 0 1)", "termination": "Te, with Pr at 1.02 Å beneath it as cut"}, "method": {"name": "r²SCAN+rVV10 on a slab, with HSE06 for the band edges that are marked so", "program": "our DFT code", "known_error": "In our tests on ten faces, ionisation energies were on average 0.4 eV off in HSE06 and 0.8 in r²SCAN, and up to 1.1 and 1.7 too low (MgO), and seven faces' affinities 0.3 and 0.4 eV off on average, and up to 0.9 and 1.2; the surface energy is untested."}, "notes": ["The cut breaks 9.9 Pr–Te (3.27 Å) bonds per nm², for the two new faces together.", "The band edges leave out the 4f levels of Pr, which may really lie in the gap and set the ionisation energy or the affinity.", "The slab is bare and stoichiometric. A learned potential (PET-OMat) chose its cut and starting positions, from which r²SCAN+rVV10 relaxed it, with its middle held. A reconstruction may have been missed.", "The remaining notes are on the crystal's structure and ground state.", "Pr is calculated as trivalent, with its 4f electrons held in the core, so their moment and levels are left out. Its PAW file is pslibrary's, regenerated with an added f projector that was set by agreement with VASP.", "With spin–orbit coupling a gap in r²SCAN+rVV10 is usually too narrow, so it needn't be nearer the real one than the gap without.", "The ground state's values with spin–orbit coupling are our DFT code's without it, plus the changes that VASP finds in r²SCAN, since our DFT code can't add it with our PAW files that hold 4f electrons in the core."], "caution": "The crystal's structure or ground state is in some doubt; see the notes after the results.", "values": {"surface_energy_J_per_m2": 0.58, "ionisation_energy_eV": 5.85, "electron_affinity_eV": 5.12, "ionisation_energy_hse06_eV": 6.01, "electron_affinity_hse06_eV": 5.0, "gap_at_face_eV": 0.73, "tensile_surface_stress_averaged_over_directions_N_per_m": 2.2, "outer_atoms_move_out_from_slab_middle_A": {"Te": 0.1}}, "structure": {"origin_choice": 2, "cell": {"a": 4.484, "c": 8.239}, "sites": [["Pr", "2c", 0.25, 0.25, 0.2397], ["Te", "2c", 0.25, 0.25, 0.6363], ["Cl", "2a", 0.75, 0.25, 0]], "relaxed_in": "r²SCAN+rVV10", "starting_structure": "a calculated one from the Materials Project", "slab": {"atoms": 18, "thickness_A": 24.7, "surface_cell": {"a": 4.48, "b": 4.48, "gamma": 90.0}}}, "ground_state": {"method": "r²SCAN+rVV10", "program": "our DFT code", "energy_above_hull_meV_per_atom": 0, "magnetic_order_without_4f_moments": "none"}, "notes_on_the_results": {"notes": ["The values leave out spin–orbit coupling, which takes the crystal's gap from 0.73 to 0.43 eV, and can move both band edges.", "Another cut of this face gives 0.63 J/m².", "The remaining notes are on the crystal's structure and ground state.", "The ground state's band edges weren't searched for again with spin–orbit coupling, so its gap with that may be too wide.", "At its size, the gap in r²SCAN+rVV10 is typically 20 to 40% too narrow, by our tests, and can be under half the real one."]}, "run_times": {"this_property": ["The learned potential PET-OMat, first guess at the structure, which DFT may not use (6 atoms): 9 s on 4 vCPUs (AMD EPYC).", "The learned potential PET-OMat, screening and relaxations of candidate slabs, 4 runs (at most 128 atoms): from 19 s (1 face) to 4.5 min (12 faces) on 16 vCPUs (AMD EPYC), summing to 6.1 min.", "Our DFT code, r²SCAN+rVV10 relaxation in a fixed cell, 8 runs (cell with vacuum): from 8 s (12 atoms, 25 k-points, 4 steps) to 45 s (42 atoms, 16 k-points, 6 steps) on 16 vCPUs, summing to 3.1 min.", "Our DFT code, r²SCAN+rVV10 single point, 9 runs: from 7 s (6 atoms, 245 k-points) to 31 s (24 atoms, 8 k-points, cell with vacuum) on 4 vCPUs, summing to 2.3 min.", "Our DFT code, r²SCAN+rVV10 single point, 6 runs (cell with vacuum): from 10 s (18 atoms, 49 k-points) to 32 s (42 atoms, 15 k-points) on 16 vCPUs, summing to 2.0 min.", "Our DFT code, r²SCAN+rVV10 single point with band energies, 4 runs (cell with vacuum): from 13 s (18 atoms, 49 k-points, bands at 23 k-points) to 47 s (42 atoms, 15 k-points, bands at 15 k-points) on 16 vCPUs (AMD EPYC), summing to 2.1 min.", "Our DFT code, r²SCAN+rVV10 single point with band energies, 2 runs (6 atoms, bands at 1 k-point): 9 s (108 k-points) and 9 s (128 k-points) on 4 vCPUs (Intel Xeon).", "Our DFT code, HSE06 single point, 5 runs: from 21 s (6 atoms, 108 k-points) to 28 min (30 atoms, 9 k-points, cell with vacuum) on 16 vCPUs, summing to 45 min.", "Together these used 16 vCPU-hours.", "These runs were for 4 cuts of its faces together."]}}